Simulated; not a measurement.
{"formula": "Nb2SiSe4", "space_group": "P2_1/c", "property": "refractive index and optical absorption", "method": {"name": "r²SCAN+rVV10 by independent particles, moved to HSE06's gap, without excitons, local fields, phonons or spin–orbit coupling", "program": "dft", "known_error": "In our tests on 54 crystals with direct gaps over 1.2 eV, it missed the refractive index measured below the gap by 3% on average, while Abbe numbers were about a quarter too high, and absorption near the edge was often only half the measured."}, "notes": ["Local fields would lower the index and the absorption most for light polarised perpendicular to its layers. In our tests on four layered semiconductors, that index less the one within the layers was 0.2 to 0.6 too high, so a large birefringence may be half the real one, and a small one many times too small or of the wrong sign."], "caution": "The crystal's structure or ground state is in some doubt; see the notes after the results.", "structure": {"cell": {"a": 5.992, "b": 7.701, "c": 13.725, "beta": 107.92}, "sites": [["Nb", "4e", 0.1473, 0.0366, 0.2497], ["Nb", "4e", 0.3527, 0.7115, 0.2501], ["Si", "4e", 0.2501, 0.126, 0.7504], ["Se", "4e", 0.0674, 0.2304, 0.8805], ["Se", "4e", 0.116, 0.7289, 0.8803], ["Se", "4e", 0.3839, 0.5225, 0.6193], ["Se", "4e", 0.4325, 0.0222, 0.6199]], "relaxed_in": "r²SCAN+rVV10", "starting_structure": "a guess, made by putting other elements into another crystal's structure, and relaxing or resizing it with learned potentials"}, "values": {"refractive_index_at_long_wavelengths": 3.8, "electronic_permittivity": 14.5, "refractive_index_at_589_nm": 4.04, "refractive_index_at_589_nm_by_polarisation": {"nearly perpendicular to the ab plane": 3.22, "along b": 4.23, "at 3° from a": 4.56}, "birefringence_at_long_wavelengths": 1.241, "birefringence_at_589_nm": 1.34, "abbe_number": null, "onset_of_direct_absorption_at_1_per_μm_eV": 0.6, "onset_above_band_gap_eV": 0.12, "onset_of_direct_absorption_at_10_per_μm_eV": 1.42, "direct_absorption_at_589_nm_per_μm": 14, "efficiency_of_an_ideal_solar_cell_0.5_μm_thick_by_direct_absorption_percent": 12.4}, "ground_state": {"method": "r²SCAN+rVV10", "program": "dft", "energy_above_hull_meV_per_atom": 0, "magnetic_order": "none"}, "notes_on_the_results": {"notes": ["Every transition is moved up by 0.21 eV, which makes the least direct gap 0.59 eV, as in HSE06. The band gap in HSE06 is 0.47 eV, and without phonons nothing is absorbed between the two.", "The transition across r²SCAN+rVV10's least direct gap, at Γ, is weak: its Kane energy 2|p|²/m is 0.70 eV, as a mean over polarisations. The first transition at that point whose mean Kane energy is 1 eV or more lies 0.91 eV higher.", "Some polarisation reaches 1 per μm at 0.59 eV, and at 0.76 eV all of them do, a spread of 0.18 eV. The first polarisation lies along b and the last at 9° from a, 90° apart.", "Up to 8 eV, the mean ε₂, smoothed by 0.1 eV, has peaks of 8.6 at 1.5 eV, 10 at 2.4 eV and 13 at 4.6 eV.", "Light of 589 nm lies above the direct gap, so the index there is the real part of a complex one, which we haven't tested and which can change fast with the wavelength. The mean index doesn't rise from 656 nm to 486, where it is 3.56 and 3.30, so it has no Abbe number.", "Sunlight (AM1.5G) offers 66.8 mA/cm² above the band gap of 0.47 eV, of which a film 500 nm thick on a mirror, with no reflection at its front, absorbs 61.9 by direct transitions. With only the radiative loss of a perfect absorber with that gap, a film's efficiency would be 12.4%.", "The onsets share the error of HSE06's gap. In our tests on 27 semiconductors to which it gave under 1 eV, HSE06 missed the measured gap by 0.2 eV on average.", "The remaining notes are on the crystal's structure and ground state.", "In r²SCAN+rVV10, a gap as narrow as this crystal's is often half the real one, or less."]}, "run_times": {"this_property": ["HSE06 single point with band energies, 2 runs (28 atoms, 30 k-points): 53 s (bands at 4 k-points) and 71 s (bands at 5 k-points) on 32 vCPUs (AMD EPYC).", "HSE06 single point (28 atoms, 30 k-points): 39 s on 32 vCPUs (AMD EPYC).", "r²SCAN+rVV10 single point with independent-particle optics (28 atoms, 60 k-points, 30-point k-mesh for the optics, 342 bands, k·p interpolation between the k-points): 69 s on 16 vCPUs (AMD EPYC).", "r²SCAN+rVV10 single point with independent-particle optics (28 atoms, 60 k-points, 1 k-point for the optics, 74 empty bands): 51 s on 16 vCPUs (Intel Xeon).", "Together these used 2.0 vCPU-hours."]}}